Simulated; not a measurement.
{"formula": "Li2Mn3F8", "space_group": "P-1", "property": "Bader charges", "method": {"name": "r²SCAN+U (U = 1.7 eV on Mn), with Bader's analysis of the density", "program": "our DFT code", "known_error": "In our tests on over 100 crystals, our DFT code's and VASP's mean charges of an element differed by 0.01 e in the median, and by about 0.3 e at most, in perchlorates, where our DFT code's match a calculation with all the electrons."}, "notes": ["A Bader charge is not an oxidation state: in a salt it's usually smaller, and in an alloy it also counts how the atoms share the space.", "Our own script averages the atoms' charges, and gives any maximum of the density on a bond between two like atoms of a non-metal or metalloid to those atoms.", "The remaining notes are on the crystal's structure and ground state.", "In our tests on five chlorides and bromides, the gap in r²SCAN with a U was up to 1.5 eV too narrow. We have tested no fluoride, whose gap may be several eV too narrow.", "r²SCAN+U can choose the wrong magnetic order, or give one to a crystal that really has none."], "caution": "The crystal's structure or ground state is in some doubt; see the notes after the results.", "structure": {"cell": {"a": 5.308, "b": 5.841, "c": 5.927, "alpha": 72.05, "beta": 89.86, "gamma": 61.77}, "sites": [["Li", "2i", 0.4618, 0.0856, 0.2576], ["Mn", "1a", 0, 0, 0], ["Mn", "2i", 0.2291, 0.532, 0.6534], ["F", "2i", 0.2208, 0.2309, 0.9532], ["F", "2i", 0.2242, 0.257, 0.4661], ["F", "2i", 0.2901, 0.7678, 0.8164], ["F", "2i", 0.3135, 0.7516, 0.3236]], "relaxed_in": "r²SCAN+U (U = 1.7 eV on Mn)", "starting_structure": "a calculated one from the Materials Project"}, "values": {"mean_charges_e": {"Li": 0.92, "Mn": 1.65, "F": -0.85}, "mean_basin_volumes_Å3": {"Li": 3.0, "Mn": 10.1, "F": 14.4}}, "ground_state": {"method": "r²SCAN+U", "program": "our DFT code", "energy_above_hull_meV_per_atom": 22, "magnetic_order": "ferrimagnetic"}, "notes_on_the_results": {"notes": ["The remaining notes are on the crystal's structure and ground state.", "Learned potentials relaxed some other structures of this formula and put them higher, and DFT didn't calculate them, so one may still be lower."]}, "run_times": {"this_property": ["Our DFT code, r²SCAN+U single point with Bader charges (13 atoms, 280 k-points, spin-polarised): 74 s on 16 vCPUs (Intel Xeon)."]}}